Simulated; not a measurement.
{"formula": "BaBi2F12", "space_group": "P1", "property": "band gap", "method": {"name": "HSE06, without phonons or spin–orbit coupling, but for the values that name the coupling", "program": "dft"}, "notes": ["The change that spin–orbit coupling makes to the gap is from HSE06 made self-consistent with it.", "Coordinates of k are in the reciprocal axes of the conventional cell."], "caution": "The crystal's structure or ground state is in some doubt; see the notes after the results.", "structure": {"cell": {"a": 5.146, "b": 5.701, "c": 9.095, "alpha": 96.28, "beta": 106.34, "gamma": 111.84}, "sites": [["Ba", "1a", 0, 0, 0], ["Bi", "1a", 0.1067, 0.4626, 0.6428], ["Bi", "1a", 0.4052, 0.6824, 0.2594], ["F", "1a", 0.0565, 0.5324, 0.0448], ["F", "1a", -0.0374, 0.7095, 0.7344], ["F", "1a", 0.1571, 0.3484, 0.299], ["F", "1a", 0.1838, 0.8957, 0.2893], ["F", "1a", 0.3108, 0.242, 0.6054], ["F", "1a", 0.3335, 0.7332, 0.5474], ["F", "1a", 0.4583, 0.6444, 0.8506], ["F", "1a", 0.5497, 0.4571, 0.1471], ["F", "1a", 0.5759, -0.0472, 0.1396], ["F", "1a", 0.7801, 0.8366, 0.4402], ["F", "1a", 0.7436, 0.3163, 0.4512], ["F", "1a", 0.9037, 0.206, 0.7565]], "relaxed_in": "r²SCAN+rVV10", "starting_structure": "a guess, made by putting other elements into another crystal's structure, and relaxing or resizing it with learned potentials"}, "values": {"band_gap_eV": 4.62, "gap_type": "indirect", "valence_top_at": "zone-boundary point k = (0.5, 0, −0.5)", "conduction_bottom_at": "Γ", "least_direct_gap_eV": 4.68, "least_direct_gap_at": "Γ", "band_gap_with_spin_orbit_eV": 4.66, "least_direct_gap_with_spin_orbit_eV": 4.72}, "ground_state": {"method": "r²SCAN+rVV10", "program": "dft", "energy_above_hull_meV_per_atom": 38, "band_gap_eV": 3.16, "band_gap_with_spin_orbit_eV": 3.19, "magnetic_order": "none"}, "notes_on_the_results": {"notes": ["The remaining notes are on the crystal's structure and ground state.", "The crystal's relaxation moved far from the starting structure.", "The crystal lies 38 meV per atom above another structure of this formula, one built by analogy with a form of AgBi₂F₁₂, in space group P-1."], "on_the_method": {"known_error": "In our tests on ten ionic halides to which it gave 4 to 6 eV, HSE06 was 1.1 to 2.6 eV narrower than the measured band gap."}}, "run_times": {"this_property": ["HSE06 single point with band energies, 2 runs (15 atoms): 14 s (18 k-points, bands at 2 k-points) and 17 s (24 k-points, bands at 4 k-points) on 16 vCPUs (AMD EPYC).", "HSE06+SOC single point with band energies (15 atoms, 18 k-points, bands at 2 k-points): 1.9 min on 16 vCPUs (AMD EPYC).", "Together these used 38 vCPU-minutes."]}}